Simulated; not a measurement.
{"formula": "Y8PTe3Se3", "space_group": "R-3m", "property": "optical response and colour of a metal", "method": {"name": "r²SCAN+rVV10", "program": "dft", "known_error": "In our tests on 21 metals, its reflectance near 633 nm missed the measured one by 4 percentage points in the median, but by 19 to 28 in copper, TiN and AuAl₂, and in an earlier test by 38 in VN."}, "notes": ["The spectrum is that of independent particles, without local fields or spin–orbit coupling. The free electrons' damping isn't calculated, but taken as 0.1 eV. The transitions between bands are smeared by 0.1 eV, and their lifetimes, which would smooth peaks and dips, are left out.", "A reflectance is a flat surface's at normal incidence, and the colour is that of its mirror reflection in daylight. They and ε are means over polarisations. The film is free-standing and has that mean ε, and the sunlight is AM1.5G. The sphere is far smaller than the wavelength, and a value for a range is a mean over photon energy.", "The lowest plasmon is taken as the first energy at which ε₁ rises through zero with an ε₂ under 2, or under 5 if that zero is sharp. The strongest peak of energy loss can lie far higher. Over 8 eV ε₁ often grazes zero, so the plasmon can be many eV wide, and another zero could have counted. Its energy hasn't been tested against measurement."], "values": {"unscreened_plasma_energy_of_free_electrons_eV": 2.36, "least_unscreened_plasma_energy_over_polarisations_eV": 1.67, "polarisation_of_plasmon_and_onset": "across c", "lowest_plasmon_eV": 15.9, "interband_onset_eV": null, "reflectance_percent": {"450 nm": 25, "550 nm": 40, "633 nm": 47, "650 nm": 48}, "permittivity_at_633_nm": {"ε1": -2.7, "ε2": 9.5}, "interband_ε2": {"0.5 eV": 72, "0.75 eV": 34, "1 eV": 23, "1.25 eV": 15, "1.5 eV": 14, "2 eV": 8.9, "3 eV": 4.2, "5 eV": 6.2}, "plasmonic_quality_−ε1/ε2_at_633_nm": 0.28, "colour_CIELAB": {"L*": 70, "a*": 1, "b*": 19, "C*": 19}, "sunlight_absorbed_by_an_opaque_piece_percent": 50, "daylight_through_a_10_nm_film_percent": 51, "width_of_hyperbolic_range_eV": 0.0, "absorption_of_a_small_sphere_in_water_um2_per_um3": {"400 to 700 nm": 30, "700 to 1350 nm": 9.2}, "mean_interband_ε2_from_800_to_2500_nm": 28}, "structure": {"cell": {"a": 8.245, "c": 20.84}, "sites": [["Y", "6c", 0, 0, 0.2618], ["Y", "18h", 0.161, 0.839, 0.0721], ["P", "3a", 0, 0, 0], ["Te", "9d", 0.5, 0, 0.5], ["Se", "9e", 0.5, 0, 0]], "relaxed_in": "r²SCAN+rVV10", "starting_structure": "a calculated one from the Alexandria database"}, "ground_state": {"method": "r²SCAN+rVV10", "program": "dft", "energy_above_hull_meV_per_atom": 67, "magnetic_order": "none"}, "notes_on_the_results": {"notes": ["The free electrons' plasma energy is 2.36 eV (2.6 across c and 1.7 along c). The plasmon is given for light polarised across c, where the crystal conducts best. That polarisation's ε₁ first rises through zero at 0.23 eV, but with an ε₂ of 125 that is too damped to count as a plasmon. The lowest zero that is sharp, or has little loss, is the plasmon at 15.90 eV.", "Up to 8 eV, the mean ε₂ of the transitions between bands has a local peak of 7.2 at 6.0 eV. For light polarised across c, the ε₂ of the transitions between bands is already over 1 at 0.3 eV, the lowest energy that is looked at, so no onset is given. A clear window, in which it stays under 1 just above the plasmon, is looked for only where the plasmon lies under 5 eV.", "At 633 nm, by axis, ε is −1.9 + 6.8i across c and −4.3 + 15i along c. Depending on the polarisation, it reflects 43% across c and 55% along c, a contrast of 12 points.", "Between 0.5 and 5 eV, a small sphere of it in water absorbs with its most prominent peak at 2.52 eV, where its cross-section for each volume is 36 μm² per μm³ and ε is 0.08 + 4.6i for the polarisation that absorbs most. The sphere's plasmon needs ε₁ near −3.5 and a small ε₂.", "From 0.38 eV to 1.66 eV, ε₁ is negative for one polarisation and positive for another, and that is the widest of several such stretches. But to count as hyperbolic it has to be larger in size than ε₂ in both, and no such range is 0.05 eV wide. Within that stretch it comes nearest at 1.28 eV, where ε is −14 + 14i across c and 13 + 17i along c."]}, "run_times": {"this_property": ["r²SCAN+rVV10 single point with independent-particle optics (15 atoms, 196 k-points, 247 bands, k·p interpolation between the k-points): 58 s on 16 vCPUs (Intel Xeon)."]}}